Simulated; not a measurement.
{"formula": "NaZnHP2O7", "space_group": "P-1", "property": "spin–orbit splittings at the band edges", "method": {"name": "r²SCAN with spin–orbit coupling", "program": "dft", "known_error": "In our tests on 11 semiconductors with no atom heavier than tellurium, r²SCAN's split-off energies were typically 5% under the measured ones (in Carrier and Wei, arXiv:cond-mat/0403409), while its gaps are usually too narrow, and its spin splittings have had only one test against measurement (Sakano et al., arXiv:1205.3005)."}, "notes": ["The bands, and so the gap, were made self-consistent with spin–orbit coupling, with no atom moved.", "The crystal has an inversion, which with time reversal keeps every level twofold, so no band's spins are split.", "Coordinates of k are in the reciprocal axes of the conventional cell.", "The remaining notes are on the crystal's structure and ground state.", "The gap in r²SCAN is typically 20 to 30% too narrow, by our tests."], "structure": {"cell": {"a": 6.523, "b": 6.484, "c": 6.687, "alpha": 83.99, "beta": 66.47, "gamma": 87.5}, "sites": [["Na", "2i", 0.1885, 0.3411, 0.261], ["Zn", "2i", 0.2177, 0.8527, 0.8768], ["H", "2i", 0.0773, 0.7145, 0.2973], ["P", "2i", 0.2384, 0.3588, 0.7804], ["P", "2i", 0.3353, 0.8785, 0.3647], ["O", "2i", 0.1171, 0.4098, 0.6291], ["O", "2i", 0.1352, 0.1698, 0.9459], ["O", "2i", 0.1626, 0.8825, 0.5948], ["O", "2i", 0.2292, 0.7944, 0.2162], ["O", "2i", 0.2648, 0.5372, 0.8968], ["O", "2i", 0.452, 0.0794, 0.2522], ["O", "2i", 0.4851, 0.2906, 0.6223]], "relaxed_in": "r²SCAN", "starting_structure": "a calculated one from the Materials Project"}, "values": {"r²SCAN_gap_without_the_coupling_eV": 5.5, "r²SCAN_gap_with_the_coupling_eV": 5.5, "valence_top_at": "near k = (0.25, −0.44, 0.47)", "conduction_bottom_at": "Γ", "valence_spin_splitting_meV": 0, "valence_spin_splitting_coefficient_α_eV_Å": 0, "conduction_spin_splitting_meV": 0, "conduction_spin_splitting_coefficient_α_eV_Å": 0}, "ground_state": {"method": "r²SCAN", "program": "dft", "energy_above_hull_meV_per_atom": 0, "magnetic_order": "none"}, "notes_on_the_results": {"notes": ["Without the coupling, neither edge is a threefold level that lies clear of the other bands, so no split-off energy is given."]}, "run_times": {"this_property": ["r²SCAN+SOC single point with band energies (24 atoms, 48 k-points, with a search for the band edges over many further k-points): 33 s on 16 vCPUs (AMD EPYC)."]}}